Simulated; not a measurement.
{"material": "amorphous SiO₂/largely crystalline HfO₂ with an oxide layer of Te, at 10.9×10¹⁴ cations/cm²", "family": "thinner and thicker dipole layers between amorphous silica and largely crystalline hafnia", "design": {"dopant": "Te", "codopant": null, "share": 50, "cations": 12}, "added_cations_1e14_per_cm2": {"Te": 10.88}, "method": "Learned potentials made this structure. NEP89 quenched the two films, and PET-MAD relaxed them, and then, with every mass set to 25 u, melted the middle of the stack at 5000 K, held it at 3200 K for 4.5 ps, cooled it to 1400 K in 9 ps and then to 100 K, and relaxed it. r²SCAN at 500 eV (PAW, Γ point, dipole correction) then relaxed it for up to 12 steps, towards 0.12 eV/Å. Atoms tagged 0 stayed where the potentials put them, and those tagged 2 moved as one body. The undoped stacks' and crystalline oxides' values were calculated beforehand in the DFT code, with the same PAW files. A threshold shift is the vacuum step of a blank, which is the same stack with a layer of HfO₂, less this stack's. The blank's layer has as many cations as this one. What HSE06 adds to the blank is taken from a blank with eight. No cell was tested for whether bonds still join the silica to the hafnia.", "check_against_measurements": "At this dose the method failed its check. With La, Al and Y, mean shifts from the blank were 0.37 V off, where predicting no shift gives 0.29, though the three came out in the measured order. From the stack with no layer, which wasn't the check's zero, they were 0.20 V off. The measured values were interpolated or scaled from other doses, and the other elements and quantities are unchecked at this one. No measured shift was compared for Te.", "limits": "There is no silicon channel, gate metal or fixed charge, and the layer was put at the interface by hand. The potentials have no explicit long-range electrostatics. PET-MAD's energies favour large dipoles more than r²SCAN's do, so it probably exaggerates differences between layers. The slab's free faces can set its gap. The melt's height is fixed by an assumed volume for each oxide, which the added thickness mostly repeats.", "note": "This is one small glass. Its step scatters from glass to glass by 0.6 to 1.2 V, depending on the layer, so only the mean of many is a prediction. A state's shares are as the DFT code divides it among the atoms, and another division would give other shares.", "zero_of_the_shifts": "The blank only adds HfO₂ to HfO₂, which should shift nothing, yet its vacuum step lies 0.41 ± 0.05 V from that of the stack with no layer, for an unknown cause. So the zero of these shifts is unsure by about that much, and those from the blank were mostly more negative than the measured ones.", "threshold_shift_of_all_cells_V": {"mean": -0.941, "standard_error": 0.08, "cells": 128, "mean_from_the_stack_with_no_layer": -0.531}, "r2SCAN": {"vacuum_step_hafnia_less_silica_eV": -0.955, "slab_gap_eV": 2.755, "highest_filled_state_shares": {"O": 0.71, "Si": 0.01, "Hf": 0.0, "Te": 0.29}, "lowest_empty_state_shares": {"O": 0.41, "Si": 0.0, "Hf": 0.02, "Te": 0.56}, "threshold_shift_V": 0.255, "largest_force_left_eV_per_angstrom": 0.102, "dopants": {"Te": {"effective_coordination_number": 3.26, "oxygen_bond_angstrom": 1.919, "share_of_its_oxygens_on_Si": 0.28, "share_of_its_oxygens_on_Hf": 0.34}}, "Si_O_Si_bridges": 41, "oxygens_on_one_Si": 15, "O_O_bonds": 0}, "structure_from_the_learned_potentials": {"cell_angstrom": [10.5, 10.5, 32.0], "elements": "O O O O O O Si Si O Si Si O Si Si O O O Si O O O O O Si O Si O O O O O O Si O O Si Si Si O Si O O O O Si O O O Si O O Si Si Si O Si O O O Si O Si O O O Si O O O Si O O O Hf O Hf O O Hf O O O O O Hf Hf O O O O O O Hf O Hf O O O O Hf O O O O O O Hf Hf Hf Hf O O Hf O O O Hf Hf O O O Hf O O O Hf Hf Hf O Hf O O O Hf Hf O O Hf O O O O O Hf O O O O O Te Te Te Te Te Te O O O O Te O Te O O O O O O O Te Te O Te Te O O O O O O", "tags": "010010110101110000001111100001100101110110010101000011100010001111111111211221122212122212112112111122211112121122222122212122222121121112112111111111111111111111111111111111111111", "positions_angstrom": [[6.141, 8.973, 7.486], [0.067, 3.188, 15.773], [9.391, 1.949, 9.246], [10.166, 5.298, 6.44], [1.159, 7.788, 9.964], [6.963, 2.756, 8.598], [8.317, 3.23, 9.42], [4.667, 5.099, 17.224], [1.742, 6.793, 5.668], [4.371, 10.254, 10.622], [8.683, 5.002, 7.046], [9.087, 0.444, 11.308], [6.745, 6.334, 12.081], [2.897, 8.962, 12.864], [5.403, 3.307, 6.64], [3.148, 7.397, 7.844], [1.824, 9.548, 8.169], [3.17, 6.574, 6.44], [3.683, 3.306, 8.618], [4.172, 9.455, 9.235], [6.916, 9.806, 19.502], [7.561, 9.912, 13.07], [6.465, 4.956, 12.931], [3.722, 2.768, 10.125], [5.625, 9.787, 11.517], [0.199, 6.823, 6.19], [8.494, 9.266, 6.762], [4.538, 7.1, 5.711], [6.724, 8.22, 5.19], [4.464, 1.342, 10.297], [9.442, 6.724, 13.875], [7.877, 6.436, 6.825], [0.592, 8.653, 8.756], [0.398, 6.048, 11.642], [10.077, 9.801, 9.239], [9.05, 0.433, 9.687], [1.759, 6.781, 11.052], [9.826, 3.305, 20.701], [7.638, 0.006, 9.0], [5.893, 9.146, 13.037], [7.996, 3.505, 10.968], [3.407, 5.007, 6.692], [8.854, 4.558, 8.619], [6.078, 4.38, 17.696], [5.357, 8.448, 6.129], [6.65, 0.144, 17.027], [4.016, 9.436, 6.471], [8.798, 7.875, 17.75], [8.147, 7.855, 5.98], [7.968, 3.675, 6.36], [6.979, 1.038, 6.653], [7.304, 10.127, 7.474], [0.623, 9.894, 14.87], [4.622, 5.489, 10.09], [9.472, 0.388, 18.116], [4.506, 4.257, 7.607], [0.11, 7.644, 7.592], [5.345, 5.358, 8.52], [4.344, 8.578, 13.365], [3.329, 9.028, 7.919], [9.567, 7.525, 5.212], [6.842, 2.643, 6.988], [5.66, 6.424, 10.875], [1.832, 4.678, 14.234], [3.042, 9.998, 11.572], [9.077, 9.851, 12.497], [4.582, 3.993, 10.81], [5.199, 6.404, 16.403], [3.053, 6.005, 10.377], [9.592, 6.856, 12.277], [6.577, 7.637, 13.007], [9.985, 10.332, 13.758], [10.423, 3.558, 26.808], [9.096, 7.424, 15.813], [7.954, 7.544, 20.383], [10.421, 10.248, 25.282], [5.172, 9.13, 24.995], [6.944, 5.063, 23.216], [5.399, 6.245, 22.633], [5.171, 6.408, 24.796], [5.172, 3.878, 24.986], [6.92, 3.559, 26.805], [3.46, 5.566, 23.066], [8.671, 9.133, 24.989], [5.101, 1.431, 22.739], [6.922, 4.997, 25.276], [10.424, 6.364, 26.747], [10.419, 1.115, 26.759], [5.7, 7.422, 18.809], [1.671, 9.128, 24.99], [6.833, 2.314, 22.646], [8.855, 2.037, 20.93], [1.671, 7.656, 26.379], [3.445, 10.485, 23.186], [0.227, 9.244, 21.752], [8.672, 3.883, 24.993], [10.428, 0.261, 23.132], [2.099, 2.589, 10.424], [5.536, 2.749, 14.342], [3.418, 9.402, 21.378], [5.179, 1.157, 24.798], [8.672, 6.41, 24.793], [3.419, 8.804, 26.81], [8.735, 9.849, 21.348], [8.212, 2.974, 13.852], [2.016, 8.225, 22.319], [6.707, 9.04, 21.5], [1.672, 2.409, 26.384], [8.683, 6.051, 22.588], [5.171, 7.657, 26.382], [9.65, 8.459, 11.931], [8.223, 2.71, 17.054], [10.424, 4.995, 25.276], [3.422, 6.362, 26.751], [1.676, 6.405, 24.793], [10.42, 8.805, 26.806], [3.422, 10.242, 25.281], [1.576, 6.279, 22.637], [6.921, 6.365, 26.75], [6.922, 8.806, 26.808], [8.673, 1.163, 24.798], [10.253, 2.076, 17.46], [1.674, 3.876, 24.989], [2.827, 8.308, 19.744], [3.423, 3.556, 26.806], [3.423, 4.994, 25.276], [8.671, 7.66, 26.378], [5.173, 2.411, 26.38], [3.424, 1.114, 26.751], [8.415, 1.108, 22.604], [1.668, 1.156, 24.801], [4.881, 8.05, 21.76], [1.804, 2.033, 17.852], [6.922, 10.248, 25.283], [1.769, 1.596, 22.631], [7.123, 7.504, 22.751], [3.492, 2.533, 22.448], [8.672, 2.41, 26.385], [1.811, 5.612, 20.689], [10.141, 7.472, 22.405], [6.926, 1.116, 26.758], [0.6, 2.918, 21.703], [6.852, 10.305, 23.11], [8.831, 9.317, 19.063], [3.77, 4.223, 16.242], [7.777, 8.818, 15.446], [4.479, 9.912, 18.451], [3.281, 2.371, 12.673], [3.774, 5.412, 18.576], [6.823, 3.058, 12.625], [1.655, 1.678, 12.064], [7.116, 6.16, 19.373], [1.909, 5.009, 18.946], [7.346, 0.143, 15.206], [1.674, 8.471, 18.319], [0.326, 2.834, 12.748], [10.273, 3.303, 19.114], [5.094, 0.149, 21.132], [2.818, 2.171, 15.091], [0.05, 4.155, 14.178], [9.075, 4.74, 21.035], [7.347, 4.037, 16.101], [3.216, 7.971, 17.078], [0.256, 8.501, 15.6], [10.472, 5.154, 23.236], [0.171, 8.751, 19.786], [1.127, 6.599, 18.14], [1.75, 0.173, 21.185], [8.265, 6.3, 11.524], [2.936, 1.102, 16.679], [5.083, 8.241, 17.152], [4.507, 1.907, 17.485], [5.775, 0.79, 18.64], [3.776, 3.682, 14.322], [0.761, 0.569, 15.953], [1.998, 9.727, 13.977], [5.676, 10.122, 14.469], [8.561, 5.48, 16.328], [2.217, 7.609, 12.354], [5.984, 5.601, 20.749]]}, "structure_after_r2SCAN": {"cell_angstrom": [10.5, 10.5, 32.0], "elements": "O O O O O O Si Si O Si Si O Si Si O O O Si O O O O O Si O Si O O O O O O Si O O Si Si Si O Si O O O O Si O O O Si O O Si Si Si O Si O O O Si O Si O O O Si O O O Si O O O Hf O Hf O O Hf O O O O O Hf Hf O O O O O O Hf O Hf O O O O Hf O O O O O O Hf Hf Hf Hf O O Hf O O O Hf Hf O O O Hf O O O Hf Hf Hf O Hf O O O Hf Hf O O Hf O O O O O Hf O O O O O Te Te Te Te Te Te O O O O Te O Te O O O O O O O Te Te O Te Te O O O O O O", "tags": "010010110101110000001111100001100101110110010101000011100010001111111111211221122212122212112112111122211112121122222122212122222121121112112111111111111111111111111111111111111111", "positions_angstrom": [[6.141, 8.973, 7.486], [0.921, 3.437, 16.205], [9.391, 1.949, 9.246], [10.166, 5.298, 6.44], [1.197, 7.774, 9.937], [6.963, 2.756, 8.598], [8.337, 3.22, 9.387], [5.211, 4.817, 17.306], [1.742, 6.793, 5.668], [4.444, 10.252, 10.613], [8.683, 5.002, 7.046], [9.114, 0.425, 11.306], [6.83, 6.28, 12.098], [2.979, 8.962, 12.829], [5.403, 3.307, 6.64], [3.148, 7.397, 7.844], [1.824, 9.548, 8.169], [3.17, 6.574, 6.44], [3.683, 3.306, 8.618], [4.172, 9.455, 9.235], [7.433, 9.614, 19.539], [7.631, 9.856, 13.048], [6.589, 4.879, 12.933], [3.815, 2.769, 10.131], [5.688, 9.769, 11.521], [0.199, 6.823, 6.19], [8.494, 9.266, 6.762], [4.538, 7.1, 5.711], [6.724, 8.22, 5.19], [4.544, 1.328, 10.229], [9.584, 6.656, 13.846], [7.877, 6.436, 6.825], [0.592, 8.653, 8.756], [0.49, 6.008, 11.611], [10.077, 9.801, 9.239], [9.055, 0.428, 9.689], [1.821, 6.78, 11.028], [10.385, 3.036, 20.786], [7.638, 0.006, 9.0], [5.972, 9.093, 13.045], [8.096, 3.537, 10.937], [3.407, 5.007, 6.692], [8.854, 4.558, 8.619], [6.639, 4.086, 17.692], [5.357, 8.448, 6.129], [7.114, 0.016, 17.078], [4.016, 9.436, 6.471], [9.193, 7.791, 17.726], [8.147, 7.855, 5.98], [7.968, 3.675, 6.36], [6.979, 1.038, 6.653], [7.304, 10.127, 7.474], [0.746, 9.899, 14.832], [4.689, 5.482, 10.106], [9.924, 0.292, 18.254], [4.506, 4.257, 7.607], [0.11, 7.644, 7.592], [5.345, 5.358, 8.52], [4.412, 8.55, 13.336], [3.329, 9.028, 7.919], [9.567, 7.525, 5.212], [6.842, 2.643, 6.988], [5.746, 6.39, 10.892], [2.456, 4.91, 14.446], [3.106, 10.004, 11.546], [9.148, 9.793, 12.468], [4.699, 3.978, 10.791], [5.739, 6.14, 16.494], [3.13, 6.006, 10.382], [9.68, 6.794, 12.252], [6.648, 7.578, 13.025], [10.072, 10.257, 13.722], [11.039, 3.279, 26.878], [9.375, 7.379, 15.778], [8.492, 7.348, 20.377], [11.037, 9.969, 25.353], [5.787, 8.851, 25.066], [7.548, 4.797, 23.282], [6.011, 5.973, 22.691], [5.787, 6.129, 24.866], [5.788, 3.6, 25.056], [7.535, 3.28, 26.876], [4.072, 5.296, 23.131], [9.287, 8.854, 25.06], [5.693, 1.152, 22.816], [7.537, 4.718, 25.346], [11.04, 6.085, 26.818], [11.035, 0.836, 26.83], [6.225, 7.167, 18.886], [2.286, 8.85, 25.061], [7.425, 2.026, 22.775], [9.373, 1.799, 20.998], [2.286, 7.377, 26.45], [4.041, 10.195, 23.249], [0.808, 8.956, 21.779], [9.288, 3.604, 25.064], [11.036, -0.056, 23.194], [2.246, 2.664, 10.628], [5.952, 2.509, 14.522], [4.003, 9.117, 21.436], [5.795, 0.878, 24.869], [9.287, 6.132, 24.864], [4.034, 8.525, 26.88], [9.318, 9.607, 21.381], [8.58, 3.065, 13.717], [2.607, 7.939, 22.367], [7.29, 8.781, 21.568], [2.287, 2.13, 26.455], [9.303, 5.763, 22.683], [5.786, 7.378, 26.453], [9.695, 8.402, 11.883], [8.817, 2.59, 16.805], [11.039, 4.716, 25.347], [4.038, 6.083, 26.822], [2.292, 6.127, 24.864], [11.035, 8.527, 26.877], [4.037, 9.964, 25.352], [2.19, 5.991, 22.698], [7.536, 6.086, 26.821], [7.538, 8.528, 26.879], [9.288, 0.884, 24.869], [10.731, 1.926, 17.478], [2.289, 3.597, 25.06], [3.334, 8.062, 19.794], [4.038, 3.277, 26.877], [4.038, 4.715, 25.347], [9.286, 7.382, 26.448], [5.789, 2.132, 26.451], [4.04, 0.835, 26.821], [9.02, 0.845, 22.674], [2.283, 0.877, 24.872], [5.474, 7.767, 21.81], [2.256, 1.639, 17.964], [7.537, 9.97, 25.354], [2.358, 1.286, 22.702], [7.729, 7.232, 22.783], [4.073, 2.238, 22.522], [9.288, 2.131, 26.455], [2.393, 5.299, 20.741], [10.742, 7.181, 22.414], [7.542, 0.837, 26.829], [1.14, 2.592, 21.796], [7.462, 10.028, 23.179], [9.358, 9.165, 19.105], [4.282, 3.974, 16.331], [8.068, 8.769, 15.393], [4.974, 9.655, 18.518], [3.632, 2.105, 12.758], [4.339, 5.117, 18.668], [7.136, 3.029, 12.6], [1.9, 1.695, 12.251], [7.678, 5.951, 19.412], [2.466, 4.717, 18.995], [7.517, 0.06, 15.178], [2.193, 8.176, 18.37], [0.868, 2.946, 13.206], [10.823, 3.084, 19.206], [5.67, -0.131, 21.208], [3.222, 1.964, 15.205], [0.733, 4.332, 14.585], [9.668, 4.482, 21.132], [7.838, 3.95, 16.025], [3.754, 7.657, 17.174], [0.509, 8.469, 15.548], [11.095, 4.875, 23.308], [0.703, 8.509, 19.788], [1.663, 6.312, 18.242], [2.342, -0.115, 21.241], [8.34, 6.246, 11.519], [3.396, 0.844, 16.736], [5.6, 7.961, 17.236], [4.931, 1.613, 17.517], [6.251, 0.533, 18.72], [4.251, 3.413, 14.449], [0.838, 0.608, 15.866], [2.118, 9.783, 13.931], [5.83, 9.948, 14.565], [8.984, 5.409, 16.372], [2.25, 7.633, 12.326], [6.6, 5.336, 20.793]]}, "run_times": ["melt and quench of 2 cells with the learned potential PET-MAD, 64 runs (180 atoms): 2,871 to 10,060 s each on 4 vCPUs (AMD EPYC, Intel Xeon).", "r²SCAN relaxation, 128 runs (180 atoms): 181 to 1,734 s each on 16 vCPUs (AMD EPYC, Intel Xeon).", "HSE06 single point, 4 runs (180 atoms): 1,315 to 2,470 s each on 16 vCPUs (Intel Xeon)."]}